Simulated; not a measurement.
{"formula": "Hf4C2As", "space_group": "Cmcm", "property": "orbital make-up of the electronic states", "method": {"name": "r²SCAN, with Löwdin's projections of the states", "program": "our DFT code", "known_error": "In our tests on 61 crystals, our DFT code and VASP agreed within 0.05 eV on a centre and 1 point on a share nine times in ten, but another choice of orbitals often changes a share by 10 to 60% of itself, and typically moves a centre by 0.1 eV, or by 0.3 for an early metal's d and 0.7 for a metal's p."}, "notes": ["Our DFT code projects the states on free atoms' orbitals, made orthogonal by Löwdin's method, and our own script averages over energy, so counts and shares are approximate.", "A shell's centre is the mean energy of the middle 80% of its filled states, over all its element's atoms, and its marks are the means around their 10% and 90% points. Its count includes its share of the bonds, so a formally empty shell has one too.", "Energies are from the Fermi level, and states are counted down to −17 eV. A shell may have gaps between its marks, so its centre is a mean and needn't be a level. Weight in a distant band can pull a mark far out, and the centre too.", "Densities of states are of both spins, and are converged to about 5%, except beside narrow peaks and in dips. Those at the Fermi level are averaged over about 0.1 eV, so beside a steep edge they take in its tail.", "The rest of the states lies in shells that aren't named, such as most elements' outer s, or in no orbital, as between the atoms. Most metals' empty p shells aren't projected on, so their neighbours' counts and shares take in part of that weight.", "These states are calculated without spin–orbit coupling, which would split Hf 5d."], "structure": {"cell": {"a": 3.418, "b": 11.042, "c": 11.526}, "sites": [["Hf", "4a", 0, 0, 0], ["Hf", "4c", 0, 0.4263, 0.25], ["Hf", "8f", 0, 0.2637, 0.6076], ["C", "8f", 0, 0.3646, 0.0628], ["As", "4c", 0, 0.1079, 0.25]], "relaxed_in": "r²SCAN", "starting_structure": "a calculated one from the Alexandria database"}, "values": {"filled_shells": {"Hf 5d": {"electrons_per_atom": 3.0, "centre_eV": null, "lower_mark_eV": null, "upper_mark_eV": -0.7}, "C 2p": {"electrons_per_atom": 3.4, "centre_eV": -3.59, "lower_mark_eV": -5.5, "upper_mark_eV": -2.4}, "As 4s": {"electrons_per_atom": 1.4, "centre_eV": -12.37, "lower_mark_eV": -13.2, "upper_mark_eV": -9.7}, "As 4p": {"electrons_per_atom": 3.7, "centre_eV": -4.42, "lower_mark_eV": -6.1, "upper_mark_eV": -2.5}}, "states_at_the_fermi_level_per_eV_per_atom": 0.25, "mean_states_per_eV_per_atom_in_ranges_from_the_fermi_level": {"−1.5 to 0 eV": 0.38, "−0.3 to 0 eV": 0.26, "0 to 0.3 eV": 0.23, "0 to 1.5 eV": 0.39}, "shares_at_the_fermi_level_percent": {"Hf 5d": 86, "C 2p": 6, "As 4p": 2, "the rest": 6}, "states_at_the_fermi_level_per_eV_per_atom_of_its_element": {"Hf 5d": 0.38, "C 2p": 0.055, "As 4s": 0.006, "As 4p": 0.033}}, "ground_state": {"method": "r²SCAN", "program": "our DFT code", "energy_above_hull_meV_per_atom": 48, "magnetic_order": "none"}, "notes_on_the_results": {"notes": ["Part of Hf 5d lies far down, among the s bands, which pull its lower mark down to −8.9 eV, and can pull its centre too, which comes out at −3.20 eV, so neither is given as a value.", "Within 1.5 eV of the Fermi level the density of states, per eV and atom and averaged over about 0.1 eV, is highest (0.56) at −1.05 eV. It stays above half of that from −1.83 to −0.38 eV, which reaches beyond those 1.5 eV. Within 1.5 eV of the Fermi level it is lowest (0.22) at +0.15 eV."]}, "run_times": {"this_property": ["Our DFT code, r²SCAN single point with density of states (14 atoms, 363 k-points, 2,400-point k-mesh for the density of states): 2.1 min on 16 vCPUs (Intel Xeon)."]}}